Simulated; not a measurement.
{"formula": "C14H14BrF3O2", "space_group": "P-1", "property": "Bader charges", "method": {"name": "r²SCAN+rVV10, with Bader's analysis of the density", "program": "our DFT code", "known_error": "In our tests on over 100 crystals, our DFT code's and VASP's mean charges of an element differed by 0.01 e in the median, and by about 0.3 e at most, in perchlorates, where our DFT code's match a calculation with all the electrons."}, "notes": ["Sites are numbered by element in the order of the structure's list, and are given only where an element's atoms differ by 0.05 e or more.", "A Bader charge is not an oxidation state: in a salt it's usually smaller, and in an alloy it also counts how the atoms share the space.", "Our own script averages the atoms' charges, and gives any maximum of the density on a bond between two like atoms of a non-metal or metalloid to those atoms.", "The remaining notes are on the crystal's structure and ground state.", "In a crystal of molecules, the gap in r²SCAN+rVV10 was typically 35 to 45% narrower than by G₀W₀ in our tests."], "structure": {"cell": {"a": 7.963, "b": 8.962, "c": 10.384, "alpha": 95.22, "beta": 111.57, "gamma": 104.5}, "sites": [["C", "2i", 0.0023, 0.0849, 0.293], ["C", "2i", 0.0258, 0.3776, 0.8394], ["C", "2i", 0.0257, 0.5277, 0.2588], ["C", "2i", 0.0962, 0.5409, 0.681], ["C", "2i", 0.107, 0.6971, 0.0966], ["C", "2i", 0.107, 0.0393, 0.2067], ["C", "2i", 0.1412, 0.1571, 0.4438], ["C", "2i", 0.2031, 0.3542, 0.8767], ["C", "2i", 0.2308, 0.9464, 0.2839], ["C", "2i", 0.2711, 0.5146, 0.7201], ["C", "2i", 0.2751, 0.9506, 0.4218], ["C", "2i", 0.2833, 0.8297, 0.2031], ["C", "2i", 0.3273, 0.4222, 0.8177], ["C", "2i", 0.3896, 0.9126, 0.1189], ["H", "2i", 0.005, 0.9685, 0.1035], ["H", "2i", 0.0318, 0.7443, 0.0069], ["H", "2i", 0.0709, 0.8319, 0.7515], ["H", "2i", 0.0558, 0.613, 0.6039], ["H", "2i", 0.1055, 1.019, 0.7082], ["H", "2i", 0.0731, 0.1876, 0.5118], ["H", "2i", 0.1632, 0.5087, 0.2892], ["H", "2i", 0.1602, 0.6105, 0.0565], ["H", "2i", 0.1906, 0.1444, 0.1862], ["H", "2i", 0.247, 0.2822, 0.9537], ["H", "2i", 0.2512, 0.2628, 0.4493], ["H", "2i", 0.3478, 0.8751, 0.4799], ["H", "2i", 0.4635, 0.4021, 0.846], ["H", "2i", 0.5237, 0.8349, 0.354], ["O", "2i", 0.2352, 0.0472, 0.5081], ["O", "2i", 0.4044, 0.7556, 0.2915], ["Br", "2i", 0.4362, 0.6061, 0.635], ["F", "2i", 0.2887, 0.9867, 0.027], ["F", "2i", 0.4315, 0.8093, 0.0425], ["F", "2i", 0.446, 0.9792, 0.7941]], "relaxed_in": "r²SCAN+rVV10", "starting_structure": "a measured one from the Crystallography Open Database"}, "values": {"mean_charges_e": {"C": 0.23, "H": 0.09, "O": -1.15, "Br": -0.11, "F": -0.68}, "charges_of_unlike_sites_e": {"C1": 0.03, "C2": -0.01, "C3": -0.03, "C4": 0.0, "C5": 0.01, "C6": 0.03, "C7": 0.43, "C8": -0.04, "C9": 0.0, "C10": -0.13, "C11": 0.43, "C12": 0.61, "C13": 0.01, "C14": 1.84, "H1": 0.02, "H2": 0.02, "H3": 0.03, "H4": 0.06, "H5": 0.04, "H6": 0.05, "H7": 0.08, "H8": 0.06, "H9": 0.02, "H10": 0.06, "H11": 0.03, "H12": 0.1, "H13": 0.1, "H14": 0.61}, "mean_basin_volumes_Å3": {"C": 9.0, "H": 6.2, "O": 14.3, "Br": 37.2, "F": 14.7}}, "ground_state": {"method": "r²SCAN+rVV10", "program": "our DFT code", "energy_above_hull_meV_per_atom": 226, "magnetic_order": "none"}, "notes_on_the_results": {"notes": ["The remaining notes are on the crystal's structure and ground state.", "Its volume ends 9% smaller and its cell's b ends 6% shorter than in the measured structure from which it began. The calculation leaves out thermal and zero-point expansion."]}, "run_times": {"this_property": ["Our DFT code, r²SCAN+rVV10 single point with Bader charges (68 atoms, 72 k-points): 78 s on 16 vCPUs (Intel Xeon)."]}}